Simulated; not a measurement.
{"step": "Ta(NH)Br3* → Ta(HBr)NBr2*", "face": "ε-TaN(10-11)", "about": "Part of a network of reactions for the thermal atomic layer deposition of TaN on itself. The slab was cut from the crystal at rev-vdW-DF2's lattice (a = 5.210, c = 2.913 Å), and is 9.2 Å thick, with its lowest 58% of atoms held and N outermost. In rev-vdW-DF2 it had the lowest surface energy of 12 endings with the film's own formula, of 4 low-index faces that aren't polar, each in its smallest cell. In rev-vdW-DF2's tests of this slab with Cl, CO and an adatom, a finer k-mesh than the energies' moved an energy of adsorption by up to 0.02 eV (0.7%), a wider cell (where the site was the same) by 0.006 eV (0.3%), and more held layers by 0.03 eV (1.1%), where the percentages are of those energies' mean size. Vibrations are taken on a rigid slab, so by the reduced mass the stretch of a bond to one of its N, other than H's, can be a quarter or more too low. The film is taken to be this form of the crystal, though it may grow in another, or be amorphous.", "method": "Plane-wave PAW DFT in our DFT code. rev-vdW-DF2 made the structures and vibrations, from starts that learned potentials proposed, and r²SCAN+rVV10, optB88-vdW and RPBE are single points on those structures. optB88-vdW is close kin to rev-vdW-DF2, so their agreement shows little, and RPBE has no dispersion, so it binds large fragments too weakly. A star marks what is adsorbed. Each fragment is alone in its cell on a clean face, where a film that grows is crowded and rough. Energies are electronic, with no zero-point energy unless they say so. The slab is Ta48N48, with its lowest 56 atoms held, in a cell of 1.12 nm² by 27.5 Å, with a dipole correction. Its k-mesh is 2×2 shifted for structures and 3×3 shifted for energies, which are extrapolated from a Gaussian smearing of 0.2 eV. Each energy had a search for lower electronic states. rev-vdW-DF2's also tested for a magnet, and the other methods have spin only where it found one. Wavenumbers are with the slab held still, so by the reduced mass the stretch of a bond to one of its atoms is too low, by up to about half where that atom is much the lighter. Reactants and products are each at their lowest found, and apart, from runs that aren't among those timed here. Atoms count as bonded within 1.22 times the sum of their covalent radii plus 0.1 Å, and hollows of different stacking aren't told apart.", "search": "The learned potential PET-MAD began 18 scans and 40 guesses with the bonds half made, and refined the lowest, which it also tried at 24 other places. Another learned potential climbed from 32 copies of the lowest tops. DFT tried 3 of the lowest paths, and a lower one may exist. Moves between sites and conformers are taken to be faster than the step. One calculator jumped between all these structures, which is the likely cause of any warning on its trajectory's energy.", "known_errors": ["Against 15 barriers of small molecules on Ru, Rh, Ir and NiAl, derived from measurements (three are those of functionals that match molecular beams, one of them RPBE), the mean absolute error was 0.41 eV (46% of the mean size) in rev-vdW-DF2, 0.50 (55%) in r²SCAN+rVV10, 0.35 (39%) in optB88-vdW and 0.16 (18%) in RPBE. On average rev-vdW-DF2 put the 7 from the gas 0.56 eV (77%) too low, the 5 splittings on the surface 0.29 eV (31%) too low and the 3 recombinations 0.28 eV (22%) too high. In rev-vdW-DF2, 29 differences between them of over 0.2 eV (0.87 on average) were 58% off, and 86% had the right sign. So rev-vdW-DF2 missed our pass mark (0.2 eV and 25%, with differences under 50% off and 85% right in sign). RPBE met it. Trends between faces are barely tested. No measured case had a halogen, a precursor or a large ligand, or was on Mo or a silicide.", "In all 26 whole reactions that were checked against tabulated enthalpies (of metal halides, carbonyls and RuO₄), all four methods put the way from the gaseous precursor to the film too far uphill, by a mean 1.6 to 1.9 eV a molecule (47% to 57% of the mean size). Their spread doesn't show this error, and how it's shared among the steps is unknown.", "A random 162 steps were searched again on PET-MAD alone, about three times as hard and from another seed. In rev-vdW-DF2 its top was over 0.1 eV lower (about 14% of a typical barrier) in 24, and that much higher in 11. Only 10 of the lower ones were converged saddles that lead to the products, and those were at most 0.5 eV lower.", "As a test of the program alone, VASP made r²SCAN+rVV10 single points on the same structures for 1099 steps of smaller fragments without spin. Its barriers differed from our DFT code's by a mean 0.004 eV (0.6% of their mean size), and by at most 0.03."], "outcome": "On the lowest proposed path DFT couldn't converge this step's saddle, so the barrier is only an estimate, which may be too high or too low. The top is no stationary point: DFT relaxed it with its reacting coordinates held where PET-MAD's path was highest, and with springs on any other bond within the adsorbate that was about to part. Its distances from the slab were held too, as a first relaxation slid away from that point or was otherwise unsound. ", "reaction_energy_eV": {"rev-vdW-DF2": 1.69, "r²SCAN+rVV10": 1.75, "optB88-vdW": 1.6, "RPBE": 1.34, "range": "0.41 eV, 26% of their mean size (0.15 eV without RPBE)", "signs": "agree"}, "in_rev-vdW-DF2": {"apart": {"Ta(NH)Br3*": "Ta to 2 N and 4 Ta; Br to 2 Ta (×2); N to 2 Ta", "Ta(HBr)NBr2*": "Ta to 1 N and 2 Ta; Br to 1 Ta (×2); N to 2 Ta"}, "at_the_top": {"bonds_to_the_slab_Å": {"Ta1–N(s)": [2.0], "Ta1–Ta(s)": [2.73, 2.87, 3.5], "Br2–Ta(s)": [2.71], "Br3–Ta(s)": [2.87], "N5–Ta(s)": [2.05, 2.24]}, "own_bonds_Å": {"Ta1–Br2": 2.74, "Ta1–Br3": 2.56, "Ta1–Br4": 2.95, "Ta1–N5": 1.93, "Br4–H6": 1.53}, "bader_charge_e": -0.97, "bader_charges_e": {"Ta1": 1.68, "Br2": -0.6, "Br3": -0.55, "Br4": -0.28, "N5": -1.45, "H6": 0.23}, "work_function_eV": {"clean": 4.28, "with_it": 4.29}, "d_band_centre_of_the_bonded_atoms_when_clean_eV": 0.9, "largest_move_of_a_slab_atom_Å": 0.17, "wavenumbers_cm-1": "146i 5 33 35 62 75 85 100 128 164 174 209 269 339 446 544 738 1569"}}, "run_times": ["a search for a fragment's poses with the learned potential PET-MAD (102 atoms): 807 s on 16 vCPUs (Intel Xeon).", "a search for a step's saddles with the learned potential PET-MAD (102 atoms): 2,307 s on 16 vCPUs (Intel Xeon).", "rev-vdW-DF2 search for a saddle and its ends in our DFT code, with the learned potential PET-MAD choosing the steps, 3 runs (102 atoms): 1,645 to 7,032 s each on 16 vCPUs (AMD EPYC).", "rev-vdW-DF2 relaxation of a slab in our DFT code (96 atoms): 72 s on 16 vCPUs (AMD EPYC).", "rev-vdW-DF2 single point on a slab in our DFT code, with a search for lower electronic states, 3 runs (96 to 102 atoms): 88 to 710 s each on 16 vCPUs (AMD EPYC, Intel Xeon).", "r²SCAN+rVV10 single point on a slab in our DFT code, with a search for lower electronic states, 2 runs (96 to 102 atoms): 280 to 295 s each on 16 vCPUs (AMD EPYC).", "optB88-vdW single point on a slab in our DFT code, with a search for lower electronic states, 2 runs (96 to 102 atoms): 91 to 127 s each on 16 vCPUs (AMD EPYC, Intel Xeon).", "RPBE single point on a slab in our DFT code, with a search for lower electronic states, 2 runs (96 to 102 atoms): 103 to 239 s each on 16 vCPUs (Intel Xeon).", "searches for saddles and their ends with a learned potential, and not DFT (102 atoms): 27 s on one shared H100.", "rev-vdW-DF2 relaxation of a held top in our DFT code, with the learned potential PET-MAD choosing the steps (102 atoms): 186 s on 16 vCPUs (AMD EPYC).", "rev-vdW-DF2 force constants of an adsorbate by finite differences in our DFT code (102 atoms): 1,534 s on 16 vCPUs (AMD EPYC)."]}